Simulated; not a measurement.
{"formula": "Ta3NbV4O20", "space_group": "Pm", "property": "elastic stiffness", "method": {"name": "r²SCAN, from the stresses under small strains with the atoms relaxed, at 0 K", "program": "dft", "known_error": "In our tests of r²SCAN on semiconductors and insulators without moments, the bulk modulus was typically 6% from the measured one (167 crystals), and the shear modulus 4%, mostly too high (57)."}, "notes": ["The values leave out spin–orbit coupling.", "The remaining notes are on the crystal's structure and ground state.", "In our tests on thirteen oxides of pentavalent V, the gap in r²SCAN was from 13% narrower than the measured one to 30% wider, and more often wider."], "caution": "Some of these results are doubtful; see the notes after them.", "structure": {"cell": {"a": 6.975, "b": 5.552, "c": 11.898, "beta": 90.06}, "sites": [["Ta", "1a", 0, 0, 0], ["Ta", "1a", 0.1834, 0, 0.5006], ["Ta", "1b", 0.498, 0.5, 0.6179], ["Nb", "1b", 0.6863, 0.5, 0.1178], ["V", "1a", 0.3704, 0, 0.2138], ["V", "1a", 0.8108, 0, 0.7136], ["V", "1b", 0.3107, 0.5, 0.9049], ["V", "1b", 0.8698, 0.5, 0.4054], ["O", "1a", 0.0179, 0, 0.6369], ["O", "1a", 0.1627, 0, 0.1357], ["O", "1a", 0.3119, 0, 0.3552], ["O", "1a", 0.8668, 0, 0.8549], ["O", "1b", 0.3692, 0.5, 0.7643], ["O", "1b", 0.5161, 0.5, 0.9826], ["O", "1b", 0.6619, 0.5, 0.4818], ["O", "1b", 0.8139, 0.5, 0.264], ["O", "2c", 0.1815, 0.2503, 0.9351], ["O", "2c", 0.3401, 0.2501, 0.5598], ["O", "2c", 0.4982, 0.2486, 0.1834], ["O", "2c", 0.6828, 0.2496, 0.6825], ["O", "2c", 0.84, 0.2501, 0.0591], ["O", "2c", 0.9975, 0.2505, 0.4365]], "relaxed_in": "r²SCAN", "starting_structure": "a calculated one from the Materials Project"}, "values": {"bulk_modulus_GPa": null, "shear_modulus_GPa": null, "young_modulus_GPa": null, "poisson_ratio": null, "elastically_stable": null, "elastic_constants_GPa": null, "density_g_per_cm3": 4.18}, "ground_state": {"method": "r²SCAN", "program": "dft", "energy_above_hull_meV_per_atom": 0, "magnetic_order": "none"}, "notes_on_the_results": {"notes": ["A strain of about 1% moves atoms by up to 0.26 Å, too far for the stresses to be taken as linear in it, so there are no reliable elastic constants. The crystal is very soft along that motion, or unstable. Atoms of the site O9, counting that element's sites in the structure's order, move furthest, one of them roughly along [1−2−1], under the strain ε₂ = −1%, ε₄ = +1.5% (x along a and y in the plane of a and b).", "A linear fit to the stresses all the same gives, in GPa, C₁₁ = 161, C₁₂ = 65.7, C₁₃ = 93.8, C₂₂ = 125, C₂₃ = 58.6, C₃₃ = 193, C₄₄ = 36.8, C₅₅ = 40.6, C₆₆ = 64.7, C₁₅ = 1.2, C₂₅ = 1.8, C₃₅ = 0.1, C₄₆ = 0.4 (atoms relaxed under strains of about 1%, x along a and y in the plane of a and b). Hill's mean of those gives a bulk modulus of 98.7 GPa and a shear modulus of 44.5 GPa. These numbers may be far off, and don't count as results."]}, "run_times": {"this_property": ["r²SCAN relaxation in a fixed cell for the elastic constants, 8 runs (28 atoms, 48 k-points): from 80 s (7 steps) to 9.9 min (15 steps) on 4 vCPUs, summing to 35 min."]}}